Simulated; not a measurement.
{"formula": "CsAg2SbSe4", "space_group": "I222", "property": "orbital make-up of the electronic states", "method": {"name": "r²SCAN+rVV10, with Löwdin's projections of the states", "program": "our DFT code", "known_error": "In our tests on 61 crystals, our DFT code and VASP agreed within 0.05 eV on a centre and 1 point on a share nine times in ten, but another choice of orbitals often changes a share by 10 to 60% of itself, and typically moves a centre by 0.1 eV, or by 0.3 for an early metal's d and 0.7 for a metal's p."}, "notes": ["Our DFT code projects the states on free atoms' orbitals, made orthogonal by Löwdin's method, and our own script averages over energy, so counts and shares are approximate.", "A shell's centre is the mean energy of the middle 80% of its filled states, over all its element's atoms, and its marks are the means around their 10% and 90% points. Its count includes its share of the bonds, so a formally empty shell has one too.", "Energies are from the valence-band top, and states are counted down to −12 eV, or −17 for Cs 5p, Sb 5s, Sb 5p and Se 4p. A shell may have gaps between its marks, so its centre is a mean and needn't be a level. Weight in a distant band can pull a mark far out, and the centre too.", "The shares of the highest filled and the lowest empty state are means over any states that are degenerate with them. Those within 0.3 eV can differ, since a flatter band nearby can outweigh that state.", "The rest of the states lies in shells that aren't named, such as most elements' outer s, or in no orbital, as between the atoms. Most metals' empty p shells aren't projected on, so their neighbours' counts and shares take in part of that weight.", "The empty d shell of Cs isn't projected on, so the other atoms' shares take in part of that weight.", "These states are calculated without spin–orbit coupling, which would split Cs 5p, Sb 5p and Se 4p.", "The remaining notes are on the crystal's structure and ground state.", "r²SCAN+rVV10 puts Cu's and Ag's filled d levels too high, so such a compound's gap is typically 0.6 to 1.1 eV too narrow, and can close."], "values": {"filled_shells": {"Cs 5p": {"electrons_per_atom": 6.0, "centre_eV": -8.08, "lower_mark_eV": -8.2, "upper_mark_eV": -7.7}, "Ag 4d": {"electrons_per_atom": 9.8, "centre_eV": -3.76, "lower_mark_eV": -4.8, "upper_mark_eV": -2.5}, "Sb 5s": {"electrons_per_atom": 1.4, "centre_eV": -10.99, "lower_mark_eV": -14.6, "upper_mark_eV": -8.3}, "Sb 5p": {"electrons_per_atom": 2.6, "centre_eV": null, "lower_mark_eV": null, "upper_mark_eV": -3.1}, "Se 4p": {"electrons_per_atom": 4.7, "centre_eV": -2.69, "lower_mark_eV": -5.5, "upper_mark_eV": -1.2}}, "shares_within_0.3_eV_of_the_valence_band_top_percent": {"Se 4p": 62, "Ag 4d": 26, "Sb 5p": 1, "the rest": 12}, "shares_within_0.3_eV_of_the_conduction_band_bottom_percent": {"Se 4p": 63, "Sb 5s": 23, "Ag 4d": 2, "Sb 5p": 1, "the rest": 11}, "shares_of_the_highest_filled_state_percent": {"Se 4p": 63, "Ag 4d": 26, "the rest": 11}, "shares_of_the_lowest_empty_state_percent": {"Se 4p": 64, "Sb 5s": 23, "Ag 4d": 3, "the rest": 10}}, "structure": {"cell": {"a": 6.934, "b": 8.029, "c": 8.966}, "sites": [["Cs", "2a", 0, 0, 0], ["Ag", "4j", 0, 0.5, 0.1684], ["Sb", "2c", 0, 0, 0.5], ["Se", "8k", 0.2043, 0.1836, 0.3394]], "relaxed_in": "r²SCAN+rVV10", "starting_structure": "a calculated one from the Alexandria database"}, "ground_state": {"method": "r²SCAN+rVV10", "program": "our DFT code", "energy_above_hull_meV_per_atom": 44, "magnetic_order": "none"}, "notes_on_the_results": {"notes": ["Part of Sb 5p lies far down, among the s bands, which pull its lower mark down to −13.2 eV, and can pull its centre too, which comes out at −5.91 eV, so neither is given as a value.", "The highest energy at which Cs 5p holds most of the states is −7.87 eV, and the next band begins 2.30 eV above that."]}, "run_times": {"this_property": ["Our DFT code, r²SCAN+rVV10 single point with density of states (8 atoms, 6×6×6 k-mesh, 10×10×10 k-mesh for the density of states): 59 s on 16 vCPUs (Intel Xeon)."]}}